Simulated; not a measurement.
{"formula": "PbO", "space_group": "Pbcm", "property": "effective masses", "method": {"name": "r²SCAN+rVV10 without spin–orbit coupling or phonons, as the bare bands' conductivity masses, averaged over each edge's carriers at 300 K", "program": "The DFT code and BoltzTraP2 26.3.1"}, "notes": ["The layers lie in the bc plane.", "A carrier's mass is the harmonic mean over directions.", "The distance to the next band is the least at one k-point, among the states within 0.1 eV of the edge.", "Spin–orbit coupling on its heavy atoms can change the masses markedly.", "Coordinates of k are in the reciprocal axes of the conventional cell.", "The remaining notes are on the crystal's structure and ground state.", "The crystal's relaxation began in space group Pca2_1 with 8 atoms in the primitive cell, and ended within 0.03 Å of the higher symmetry of space group Pbcm.", "The gap in r²SCAN+rVV10 is typically 20 to 30% too narrow, by our tests.", "With spin–orbit coupling a gap in r²SCAN+rVV10 is usually too narrow, so it needn't be nearer the real one than the gap without."], "caution": "Some of these results are doubtful; see the notes after them.", "values": {"electron_mass_mₑ": 0.35, "electron_masses_by_direction_mₑ": {"along c": 0.26, "along b": 0.4, "along a": 0.45}, "electron_mass_within_layers_mₑ": 0.32, "electron_density_of_states_mass_mₑ": 0.91, "effective_density_of_conduction_states_at_300_K_per_cm3": 2.2e+19, "conduction_bottom_at": "near k = (0.49, 0.44, 0.37)", "distance_to_the_next_conduction_band_eV": 0.0, "hole_mass_mₑ": 3.9, "hole_masses_by_direction_mₑ": {"along a": 2.8, "along b": 4.2, "along c": 6.0}, "hole_mass_within_layers_mₑ": 5.0, "hole_density_of_states_mass_mₑ": 8.3, "effective_density_of_valence_states_at_300_K_per_cm3": 6e+20, "valence_top_at": "Γ", "distance_to_the_next_valence_band_eV": 0.06}, "structure": {"cell": {"a": 5.93, "b": 5.508, "c": 4.707}, "sites": [["Pb", "4d", 0.2298, 0.0109, 0.25], ["O", "4d", 0.133, 0.407, 0.25]], "relaxed_in": "r²SCAN+rVV10", "starting_structure": "a calculated one from the Materials Project"}, "ground_state": {"method": "r²SCAN+rVV10", "program": "dft", "energy_above_hull_meV_per_atom": 0, "magnetic_order": "none"}, "notes_on_the_results": {"on_the_method": {"known_error": "We have no test on bands as narrow as its holes', whose masses depend strongly on the functional, and whose real carriers often hop as small polarons, while in our tests the electrons' masses of 12 semiconductors were 8% off HSE06's."}}, "run_times": {"this_property": ["r²SCAN+rVV10 single point with band energies, 2 runs (8 atoms, 72 k-points): 7 s (bands at 2 k-points) and 15 s (bands at 72 k-points) on 4 vCPUs (AMD EPYC).", "r²SCAN+rVV10 single point with band energies, 5 runs (8 atoms, 72 k-points): from 10 s (bands at 245 k-points) to 13 s (bands at 320 k-points) on 16 vCPUs, summing to 59 s.", "BoltzTraP2, band interpolation and Boltzmann transport (8 atoms, 7 bands, 819 irreducible k-points): 36 s on 4 vCPUs (Intel Xeon).", "Together these used 20 vCPU-minutes."]}}